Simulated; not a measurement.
{"formula": "Li2AcPO", "space_group": "Cmcm", "property": "spin–orbit splittings at the band edges", "method": {"name": "r²SCAN with spin–orbit coupling", "program": "dft", "known_error": "In our tests on 11 semiconductors with no atom heavier than tellurium, r²SCAN's split-off energies were typically 5% under the measured ones (in Carrier and Wei, arXiv:cond-mat/0403409), while its gaps are usually too narrow, and its spin splittings have had only one test against measurement (Sakano et al., arXiv:1205.3005)."}, "notes": ["The bands, and so the gap, were made self-consistent with spin–orbit coupling, with no atom moved.", "The crystal has an inversion, which with time reversal keeps every level twofold, so no band's spins are split.", "Coordinates of k are in the reciprocal axes of the conventional cell."], "structure": {"cell": {"a": 3.916, "b": 11.324, "c": 7.237}, "sites": [["Li", "8f", 0, 0.1661, 0.0625], ["Ac", "4c", 0, 0.4482, 0.25], ["P", "4c", 0, 0.7261, 0.25], ["O", "4a", 0, 0, 0]], "relaxed_in": "r²SCAN", "starting_structure": "a calculated one from the Alexandria database"}, "values": {"r²SCAN_gap_without_the_coupling_eV": 0.61, "r²SCAN_gap_with_the_coupling_eV": 0.63, "valence_top_at": "zone-boundary point k = (0, 1, 0)", "conduction_bottom_at": "zone-boundary point k = (0, 1, 0)", "valence_spin_splitting_meV": 0, "valence_spin_splitting_coefficient_α_eV_Å": 0, "conduction_spin_splitting_meV": 0, "conduction_spin_splitting_coefficient_α_eV_Å": 0}, "ground_state": {"method": "r²SCAN", "program": "dft", "energy_above_hull_meV_per_atom": 22, "magnetic_order": "none"}, "notes_on_the_results": {"notes": ["Without the coupling, neither edge is a threefold level that lies clear of the other bands, so no split-off energy is given.", "The remaining notes are on the crystal's structure and ground state.", "At its size, the gap in r²SCAN is typically 20 to 40% too narrow, by our tests, and can be under half the real one."]}, "run_times": {"this_property": ["r²SCAN+SOC single point with band energies (10 atoms, 96 k-points, with a search for the band edges over many further k-points): 31 s on 16 vCPUs (AMD EPYC)."]}}